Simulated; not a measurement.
{"material": "amorphous Ga₂O₃ on AlGaAs₂", "family": "amorphous insulators on silicon, germanium and other cubic channels", "design": {"channel": "AlGaAs2", "host": "Ga", "guest": null, "share": 0.2, "nitrogen": 0}, "what": "one periodic stack of amorphous Ga₂O₃ and AlGaAs₂(001), with two interfaces", "formula": "Al24Ga86As40O105", "method": "A stack is periodic, with two abrupt interfaces on AlGaAs₂(001), and has no native oxide, interlayer, hydrogen or fixed charge. Both of the channel's faces end in Al and Ga. The insulator has just enough extra anions to take the electrons of the faces' cut bonds. The channel is an unstrained, ordered cell of eight atoms, and not a random alloy. The insulator was melted and quenched between the faces by the learned potential PET-MAD, with every mass set to 25 u, under restraints that keep the channel whole, its back bonds free of anions, the anions apart and the film unpolarised. Then r²SCAN relaxed it for up to about eight steps at one k-point, with the channel's inner planes held, and lined up the two sides by the potentials at their atoms. The insulator's edges are medians over 6 cells of the glass alone, which PET-MAD quenched and r²SCAN relaxed. They are from PBE0 with 1/ε∞ of exact exchange, in one snapshot of PET-MAD's zero-point and 300 K vibrations. The channel's edges are HSE06's at r²SCAN's lattice, with the valence edge raised as spin–orbit coupling raises r²SCAN's. The code is our DFT code, but for the channel's lattice and spin–orbit shift and the glass's ε∞, which are VASP's.", "check_against_measurements": {"summary": "This method failed its check, against internal photoemission from one group on 12 channels and photoemission from seven groups on silicon. Between channels, a change in the insulator's conduction edge over the channel's valence edge was 0.68 eV off (root mean square), where 0.5 was allowed and predicting no change gives 0.70. A change of insulator was 0.69 eV off for electrons, against 0.64, and 0.87 for holes, against 0.92. Without silica, both were about twice as far off as predicting no change. Against internal photoemission, the conduction edges of insulators other than silica lay 0.5 eV too low on silicon, on average, and 0.5 eV too high on germanium. Barriers for holes were 0.7 eV too high on average, and Al₂O₃'s and HfO₂'s on silicon 0.9 to 2.3 eV too high. Nine of the alloy channels weren't compared, SiGe among them. The channel's gap, which the barrier for electrons subtracts, is unchecked, as are the density, the permittivity and the bonds.", "properties": {}}, "caveats": ["The potential feels no long-range field, and it sets where the ions near the interface end up, and so the interface's dipole. Melting eight pairs again in r²SCAN moved their mean barriers by up to 0.7 eV, and the standard errors leave that out.", "A stack has a gap if r²SCAN gives it over 0.3 eV at its one k-point. The others are averaged in, and the mean is unsound if they are the majority.", "By our own rule, a cell is partly crystallised if its cations' strongest Bragg peak is over half a perfect crystal's. Glassy ones have 0.15 to 0.4 of it, and some lie between.", "The hybrid's gaps of these glasses can miss those of real films by about 2 eV either way. Silica's is 9.9 eV against a measured 8.9 (Afanas'ev and Stesmans, 2000)."], "this_stack": {"electron_barrier_ev": -0.488, "hole_barrier_ev": 3.438, "r2scan_gap_at_one_k_point_ev": 0.981}, "mean_of_all_stacks": {"electron_barrier_ev": -0.785, "hole_barrier_ev": 3.735, "percent_with_a_gap": 80.0}, "partly_crystallised": false, "strongest_bragg_peak_of_the_cations": 0.191, "mean_atom_of_the_channel_faces": {"bonds_to_insulator_anions": 2.188, "bonds_to_insulator_cations": 0.25, "bonds_along_the_face": 0.0, "share_with_under_four_bonds": 0.0}, "largest_force_left_ev_angstrom": 0.054, "quench_ps": 14.1, "structure_from_learned_potential": {"lattice_angstrom": [[11.347, 0.0, 0.0], [0.0, 11.347, 0.0], [0.0, 0.0, 32.003]], "sites_fractional": [["Al", 0.0276, 0.0346, 0.4421], ["Ga", 0.2553, 0.2657, 0.4423], ["Al", 0.0271, 0.5297, 0.4409], ["Ga", 0.2442, 0.7272, 0.4277], ["Al", 0.5324, 0.0552, 0.4726], ["Ga", 0.7479, 0.2291, 0.4456], ["Al", 0.5075, 0.4876, 0.4603], ["Ga", 0.7266, 0.7175, 0.4384], ["As", 0.1276, 0.383, 0.3973], ["As", 0.3877, 0.1208, 0.4072], ["As", 0.1256, 0.8826, 0.3977], ["As", 0.3956, 0.6083, 0.3987], ["As", 0.625, 0.3719, 0.406], ["As", 0.8814, 0.1276, 0.3966], ["As", 0.6157, 0.8812, 0.4066], ["As", 0.8772, 0.6203, 0.397], ["Al", 0.0026, 0.2551, 0.3541], ["Ga", 0.261, 0.0059, 0.3569], ["Al", 0.9995, 0.7536, 0.3542], ["Ga", 0.2576, 0.5016, 0.3539], ["Al", 0.5005, 0.2479, 0.3587], ["Ga", 0.7463, 0.9934, 0.3575], ["Al", 0.5047, 0.7543, 0.3569], ["Ga", 0.7478, 0.4919, 0.3562], ["As", 0.1246, 0.125, 0.3102], ["As", 0.3754, 0.375, 0.3102], ["As", 0.1246, 0.625, 0.3102], ["As", 0.3754, 0.875, 0.3102], ["As", 0.6246, 0.125, 0.3102], ["As", 0.8754, 0.375, 0.3102], ["As", 0.6246, 0.625, 0.3102], ["As", 0.8754, 0.875, 0.3102], ["Al", 0.0, 0.0, 0.2659], ["Ga", 0.25, 0.25, 0.2659], ["Al", 0.0, 0.5, 0.2659], ["Ga", 0.25, 0.75, 0.2659], ["Al", 0.5, 0.0, 0.2659], ["Ga", 0.75, 0.25, 0.2659], ["Al", 0.5, 0.5, 0.2659], ["Ga", 0.75, 0.75, 0.2659], ["As", 0.1246, 0.375, 0.2216], ["As", 0.3754, 0.125, 0.2216], ["As", 0.1246, 0.875, 0.2216], ["As", 0.3754, 0.625, 0.2216], ["As", 0.6246, 0.375, 0.2216], ["As", 0.8754, 0.125, 0.2216], ["As", 0.6246, 0.875, 0.2216], ["As", 0.8754, 0.625, 0.2216], ["Al", 0.0, 0.25, 0.1773], ["Ga", 0.25, 0.0, 0.1773], ["Al", 0.0, 0.75, 0.1773], ["Ga", 0.25, 0.5, 0.1773], ["Al", 0.5, 0.25, 0.1773], ["Ga", 0.75, 0.0, 0.1773], ["Al", 0.5, 0.75, 0.1773], ["Ga", 0.75, 0.5, 0.1773], ["As", 0.1246, 0.125, 0.133], ["As", 0.3754, 0.375, 0.133], ["As", 0.1246, 0.625, 0.133], ["As", 0.3754, 0.875, 0.133], ["As", 0.6246, 0.125, 0.133], ["As", 0.8754, 0.375, 0.133], ["As", 0.6246, 0.625, 0.133], ["As", 0.8754, 0.875, 0.133], ["Al", 0.0008, 0.003, 0.086], ["Ga", 0.2406, 0.2585, 0.0887], ["Al", 0.001, 0.5014, 0.0885], ["Ga", 0.2456, 0.7538, 0.0892], ["Al", 0.5033, 0.0022, 0.0866], ["Ga", 0.7489, 0.2467, 0.0865], ["Al", 0.4956, 0.5055, 0.0887], ["Ga", 0.7396, 0.7615, 0.0891], ["As", 0.1236, 0.3868, 0.0395], ["As", 0.3698, 0.138, 0.0485], ["As", 0.1277, 0.8747, 0.0419], ["As", 0.3774, 0.6419, 0.0447], ["As", 0.6108, 0.3711, 0.0455], ["As", 0.8851, 0.1341, 0.0388], ["As", 0.6376, 0.8886, 0.0404], ["As", 0.8699, 0.6326, 0.049], ["Al", 0.9707, 0.2975, 0.9931], ["Ga", 0.2561, 0.0153, 0.0011], ["Al", 0.9891, 0.7489, 0.0022], ["Ga", 0.2756, 0.5015, 0.0], ["Al", 0.4646, 0.2708, 0.9981], ["Ga", 0.8113, 0.9891, 0.986], ["Al", 0.4753, 0.7959, 0.0007], ["Ga", 0.7424, 0.5035, 0.0107], ["O", 0.5353, 0.2053, 0.648], ["O", 0.2437, 0.0592, 0.8615], ["Ga", 0.8304, 0.8406, 0.7507], ["Ga", 0.3229, 0.5173, 0.6602], ["O", 0.2863, 0.2095, 0.658], ["Ga", 0.1271, 0.4303, 0.5241], ["O", 0.6815, 0.0131, 0.9468], ["O", 0.3858, 0.3706, 0.4601], ["O", 0.1807, 0.1035, 0.9631], ["Ga", 0.583, 0.6315, 0.9227], ["Ga", 0.6921, 0.3932, 0.782], ["O", 0.5906, 0.0794, 0.7658], ["O", 0.8986, 0.0692, 0.9393], ["Ga", 0.8489, 0.2595, 0.6621], ["O", 0.1201, 0.644, 0.4579], ["Ga", 0.4677, 0.4222, 0.7303], ["O", 0.4531, 0.8306, 0.7362], ["O", 0.2168, 0.2989, 0.5083], ["O", 0.2037, 0.5597, 0.5397], ["O", 0.3924, 0.3301, 0.5749], ["O", 0.4979, 0.4589, 0.5169], ["Ga", 0.9124, 0.8459, 0.514], ["O", 0.8057, 0.7392, 0.4919], ["O", 0.1198, 0.455, 0.8797], ["Ga", 0.8764, 0.195, 0.8246], ["O", 0.7411, 0.7083, 0.5772], ["O", 0.3122, 0.4884, 0.7249], ["O", 0.6066, 0.9332, 0.8367], ["O", 0.8181, 0.2617, 0.4991], ["Ga", 0.1255, 0.5961, 0.9124], ["Ga", 0.5016, 0.5218, 0.8335], ["O", 0.8869, 0.7013, 0.7301], ["O", 0.2557, 0.5382, 0.9416], ["O", 0.2233, 0.869, 0.6251], ["O", 0.6833, 0.0964, 0.4778], ["Ga", 0.8108, 0.9934, 0.6689], ["Ga", 0.8931, 0.7015, 0.6679], ["O", 0.393, 0.0679, 0.5936], ["O", 0.5832, 0.5572, 0.7316], ["O", 0.2935, 0.684, 0.6749], ["Ga", 0.1749, 0.6949, 0.5122], ["O", 0.0402, 0.9743, 0.6063], ["O", 0.8229, 0.8469, 0.6449], ["Ga", 0.7419, 0.8641, 0.5928], ["O", 0.7389, 0.3763, 0.6563], ["O", 0.7705, 0.0934, 0.8554], ["Ga", 0.135, 0.2486, 0.672], ["O", 0.8532, 0.209, 0.7169], ["O", 0.4896, 0.6689, 0.8034], ["Ga", 0.3365, 0.7478, 0.6133], ["O", 0.4973, 0.722, 0.9555], ["O", 0.9104, 0.3493, 0.8385], ["O", 0.6862, 0.492, 0.8287], ["O", 0.8563, 0.1177, 0.6332], ["O", 0.0092, 0.3968, 0.5635], ["Ga", 0.9869, 0.1161, 0.7325], ["O", 0.4951, 0.5162, 0.8929], ["O", 0.4528, 0.8378, 0.6407], ["Ga", 0.1609, 0.438, 0.7353], ["Ga", 0.0599, 0.1035, 0.9247], ["O", 0.8181, 0.9417, 0.5481], ["Ga", 0.9833, 0.8197, 0.9231], ["Ga", 0.1903, 0.8988, 0.8658], ["Ga", 0.57, 0.9559, 0.728], ["O", 0.9694, 0.1429, 0.5436], ["O", 0.1033, 0.2916, 0.7247], ["Ga", 0.0003, 0.1318, 0.6007], ["O", 0.6335, 0.3386, 0.7295], ["O", 0.8998, 0.8514, 0.9746], ["O", 0.2067, 0.885, 0.7091], ["O", 0.0703, 0.5683, 0.7158], ["Ga", 0.195, 0.4374, 0.8284], ["O", 0.09, 0.8801, 0.8183], ["Ga", 0.4829, 0.5363, 0.568], ["Ga", 0.5171, 0.0242, 0.9543], ["O", 0.7462, 0.6154, 0.6642], ["Ga", 0.0043, 0.3412, 0.8885], ["Ga", 0.1897, 0.9037, 0.7693], ["O", 0.494, 0.3989, 0.7944], ["O", 0.4452, 0.1581, 0.5064], ["O", 0.6885, 0.5386, 0.9538], ["Ga", 0.4871, 0.8646, 0.8693], ["Ga", 0.3792, 0.0364, 0.5379], ["Ga", 0.3608, 0.8534, 0.689], ["Ga", 0.3997, 0.2571, 0.7961], ["O", 0.3761, 0.5889, 0.6078], ["O", 0.0434, 0.6848, 0.9549], ["O", 0.4609, 0.427, 0.6705], ["Ga", 0.1587, 0.9029, 0.5717], ["O", 0.6444, 0.981, 0.6076], ["Ga", 0.735, 0.8403, 0.8529], ["Ga", 0.9535, 0.5677, 0.7595], ["O", 0.6114, 0.7503, 0.881], ["O", 0.629, 0.6043, 0.4683], ["O", 0.4784, 0.9365, 0.5072], ["Ga", 0.8794, 0.3967, 0.5241], ["Ga", 0.4215, 0.1829, 0.6887], ["O", 0.9928, 0.1345, 0.7901], ["Ga", 0.4251, 0.7833, 0.5177], ["Ga", 0.3237, 0.6922, 0.8099], ["Ga", 0.3717, 0.4269, 0.9201], ["O", 0.3061, 0.7969, 0.5583], ["O", 0.8701, 0.7955, 0.8828], ["O", 0.93, 0.9793, 0.4801], ["O", 0.609, 0.4817, 0.6005], ["Ga", 0.0398, 0.4511, 0.6182], ["O", 0.3188, 0.5435, 0.8339], ["O", 0.2184, 0.0148, 0.5331], ["O", 0.3036, 0.7562, 0.4814], ["O", 0.9234, 0.6169, 0.8158], ["O", 0.679, 0.0486, 0.696], ["O", 0.8515, 0.3957, 0.986], ["O", 0.122, 0.1384, 0.4646], ["O", 0.2169, 0.0567, 0.7755], ["Ga", 0.9757, 0.7655, 0.8355], ["O", 0.0639, 0.8034, 0.5342], ["O", 0.8973, 0.967, 0.7217], ["O", 0.1005, 0.7226, 0.8768], ["O", 0.7812, 0.5091, 0.5453], ["O", 0.9958, 0.4511, 0.4866], ["O", 0.0399, 0.1803, 0.8692], ["O", 0.1816, 0.4353, 0.6467], ["O", 0.9976, 0.2953, 0.6402], ["O", 0.3361, 0.8159, 0.8514], ["Ga", 0.765, 0.127, 0.9133], ["O", 0.2435, 0.2836, 0.8129], ["Ga", 0.6962, 0.6433, 0.5229], ["O", 0.3394, 0.2943, 0.8925], ["Ga", 0.7795, 0.4123, 0.9331], ["O", 0.8198, 0.4692, 0.7493], ["Ga", 0.1473, 0.14, 0.8198], ["O", 0.0885, 0.9367, 0.9098], ["O", 0.4081, 0.2587, 0.7384], ["Ga", 0.1563, 0.7065, 0.7065], ["O", 0.3939, 0.3971, 0.9781], ["Ga", 0.3998, 0.3204, 0.5165], ["Ga", 0.5035, 0.999, 0.6301], ["O", 0.0171, 0.2774, 0.9417], ["O", 0.8911, 0.4861, 0.9007], ["O", 0.6693, 0.8261, 0.7432], ["O", 0.4442, 0.0175, 0.6884], ["O", 0.478, 0.1647, 0.8353], ["O", 0.7229, 0.2789, 0.9127], ["O", 0.0944, 0.4768, 0.7865], ["Ga", 0.6255, 0.0959, 0.8224], ["Ga", 0.311, 0.2146, 0.6011], ["O", 0.4521, 0.9988, 0.9015], ["O", 0.496, 0.18, 0.9573], ["O", 0.0732, 0.0866, 0.6833], ["O", 0.0402, 0.7766, 0.6724], ["Ga", 0.8445, 0.5002, 0.8453], ["Ga", 0.7639, 0.562, 0.606], ["Ga", 0.1286, 0.1558, 0.5236], ["Ga", 0.8332, 0.0861, 0.5138], ["Ga", 0.5561, 0.7069, 0.7508], ["Ga", 0.7211, 0.4946, 0.7021], ["O", 0.2227, 0.7394, 0.7684], ["O", 0.5315, 0.6828, 0.5415], ["O", 0.1559, 0.1933, 0.5845], ["O", 0.9305, 0.569, 0.6255], ["Ga", 0.3753, 0.1408, 0.8826], ["O", 0.8414, 0.8434, 0.8079], ["Ga", 0.696, 0.1798, 0.735], ["O", 0.407, 0.9323, 0.9852], ["Ga", 0.1011, 0.9285, 0.66], ["Ga", 0.5751, 0.3578, 0.6363], ["O", 0.733, 0.2333, 0.7942]]}, "structure_after_r2scan": {"lattice_angstrom": [[11.347, 0.0, 0.0], [0.0, 11.347, 0.0], [0.0, 0.0, 32.003]], "sites_fractional": [["Al", 0.0221, 0.0303, 0.4421], ["Ga", 0.2527, 0.2617, 0.4414], ["Al", 0.022, 0.5273, 0.4406], ["Ga", 0.2388, 0.7267, 0.4281], ["Al", 0.5278, 0.0476, 0.4711], ["Ga", 0.7426, 0.2258, 0.4456], ["Al", 0.501, 0.4842, 0.46], ["Ga", 0.7215, 0.7138, 0.4389], ["As", 0.1252, 0.381, 0.3977], ["As", 0.3839, 0.117, 0.4069], ["As", 0.1221, 0.8808, 0.3976], ["As", 0.3907, 0.6081, 0.3997], ["As", 0.6226, 0.3687, 0.4063], ["As", 0.8777, 0.127, 0.397], ["As", 0.614, 0.8788, 0.4074], ["As", 0.8721, 0.619, 0.3972], ["Al", 0.0005, 0.2534, 0.3541], ["Ga", 0.2578, 0.0036, 0.3563], ["Al", 0.9967, 0.7509, 0.3543], ["Ga", 0.2552, 0.5, 0.354], ["Al", 0.498, 0.2459, 0.3585], ["Ga", 0.745, 0.9922, 0.3575], ["Al", 0.5022, 0.7525, 0.3572], ["Ga", 0.7452, 0.4898, 0.356], ["As", 0.1246, 0.125, 0.3102], ["As", 0.3754, 0.375, 0.3102], ["As", 0.1246, 0.625, 0.3102], ["As", 0.3754, 0.875, 0.3102], ["As", 0.6246, 0.125, 0.3102], ["As", 0.8754, 0.375, 0.3102], ["As", 0.6246, 0.625, 0.3102], ["As", 0.8754, 0.875, 0.3102], ["Al", 0.0, 0.0, 0.2659], ["Ga", 0.25, 0.25, 0.2659], ["Al", 0.0, 0.5, 0.2659], ["Ga", 0.25, 0.75, 0.2659], ["Al", 0.5, 0.0, 0.2659], ["Ga", 0.75, 0.25, 0.2659], ["Al", 0.5, 0.5, 0.2659], ["Ga", 0.75, 0.75, 0.2659], ["As", 0.1246, 0.375, 0.2216], ["As", 0.3754, 0.125, 0.2216], ["As", 0.1246, 0.875, 0.2216], ["As", 0.3754, 0.625, 0.2216], ["As", 0.6246, 0.375, 0.2216], ["As", 0.8754, 0.125, 0.2216], ["As", 0.6246, 0.875, 0.2216], ["As", 0.8754, 0.625, 0.2216], ["Al", 0.0, 0.25, 0.1773], ["Ga", 0.25, 0.0, 0.1773], ["Al", 0.0, 0.75, 0.1773], ["Ga", 0.25, 0.5, 0.1773], ["Al", 0.5, 0.25, 0.1773], ["Ga", 0.75, 0.0, 0.1773], ["Al", 0.5, 0.75, 0.1773], ["Ga", 0.75, 0.5, 0.1773], ["As", 0.1246, 0.125, 0.133], ["As", 0.3754, 0.375, 0.133], ["As", 0.1246, 0.625, 0.133], ["As", 0.3754, 0.875, 0.133], ["As", 0.6246, 0.125, 0.133], ["As", 0.8754, 0.375, 0.133], ["As", 0.6246, 0.625, 0.133], ["As", 0.8754, 0.875, 0.133], ["Al", 0.0014, 0.0014, 0.0853], ["Ga", 0.2431, 0.257, 0.0883], ["Al", 0.0019, 0.5002, 0.0877], ["Ga", 0.2448, 0.7536, 0.088], ["Al", 0.4999, 0.004, 0.0878], ["Ga", 0.7483, 0.2468, 0.0862], ["Al", 0.4974, 0.501, 0.0874], ["Ga", 0.7466, 0.7534, 0.0905], ["As", 0.1231, 0.3818, 0.0382], ["As", 0.3702, 0.1345, 0.046], ["As", 0.1228, 0.8713, 0.0391], ["As", 0.375, 0.6358, 0.0428], ["As", 0.6063, 0.3619, 0.042], ["As", 0.88, 0.1292, 0.0376], ["As", 0.6245, 0.8723, 0.0436], ["As", 0.8721, 0.6312, 0.047], ["Al", 0.9691, 0.2924, 0.9924], ["Ga", 0.253, 0.0102, 0.9998], ["Al", 0.9842, 0.7453, 0.996], ["Ga", 0.2711, 0.498, 0.9973], ["Al", 0.456, 0.2612, 0.9915], ["Ga", 0.7727, 0.9699, 0.9998], ["Al", 0.4682, 0.786, 0.9981], ["Ga", 0.7423, 0.4994, 0.0114], ["O", 0.5253, 0.1949, 0.6476], ["O", 0.2432, 0.0551, 0.8654], ["Ga", 0.8247, 0.8317, 0.7496], ["Ga", 0.3172, 0.5106, 0.6604], ["O", 0.2784, 0.2009, 0.6582], ["Ga", 0.1221, 0.4255, 0.5239], ["O", 0.6777, 0.0134, 0.9514], ["O", 0.3818, 0.3651, 0.4595], ["O", 0.1953, 0.1026, 0.9584], ["Ga", 0.5842, 0.6252, 0.9214], ["Ga", 0.6886, 0.3859, 0.7821], ["O", 0.5812, 0.0752, 0.7678], ["O", 0.9082, 0.0529, 0.928], ["Ga", 0.8431, 0.253, 0.662], ["O", 0.1138, 0.6427, 0.4575], ["Ga", 0.4619, 0.4151, 0.7308], ["O", 0.4466, 0.825, 0.736], ["O", 0.2125, 0.2942, 0.5089], ["O", 0.1984, 0.5553, 0.5391], ["O", 0.39, 0.3185, 0.575], ["O", 0.4882, 0.4557, 0.5169], ["Ga", 0.9063, 0.8421, 0.5142], ["O", 0.8007, 0.7337, 0.4925], ["O", 0.1113, 0.4542, 0.8803], ["Ga", 0.8729, 0.1876, 0.8233], ["O", 0.7333, 0.6989, 0.5776], ["O", 0.3074, 0.4815, 0.7244], ["O", 0.607, 0.9226, 0.8348], ["O", 0.8141, 0.2572, 0.499], ["Ga", 0.1217, 0.6017, 0.9118], ["Ga", 0.4984, 0.5153, 0.8329], ["O", 0.8814, 0.6921, 0.7295], ["O", 0.2561, 0.5413, 0.9394], ["O", 0.2165, 0.864, 0.6259], ["O", 0.6784, 0.0921, 0.4776], ["Ga", 0.7859, 0.9854, 0.6643], ["Ga", 0.8901, 0.6918, 0.6679], ["O", 0.3931, 0.0599, 0.593], ["O", 0.5741, 0.5521, 0.73], ["O", 0.289, 0.6785, 0.6752], ["Ga", 0.1682, 0.6911, 0.5122], ["O", 0.0343, 0.9681, 0.6067], ["O", 0.8256, 0.8366, 0.644], ["Ga", 0.7417, 0.8528, 0.5932], ["O", 0.7316, 0.3683, 0.6554], ["O", 0.7628, 0.0933, 0.8559], ["Ga", 0.1272, 0.2372, 0.6734], ["O", 0.8454, 0.2031, 0.7165], ["O", 0.4813, 0.6602, 0.8027], ["Ga", 0.3304, 0.7427, 0.6145], ["O", 0.5025, 0.7303, 0.9504], ["O", 0.9028, 0.3414, 0.8384], ["O", 0.6815, 0.4867, 0.8278], ["O", 0.8481, 0.1124, 0.6324], ["O", 0.0045, 0.3904, 0.5633], ["Ga", 0.9697, 0.1006, 0.7321], ["O", 0.4941, 0.512, 0.8919], ["O", 0.4459, 0.8362, 0.6406], ["Ga", 0.1573, 0.4312, 0.7373], ["Ga", 0.076, 0.1047, 0.9199], ["O", 0.8077, 0.9357, 0.548], ["Ga", 0.9376, 0.8913, 0.9237], ["Ga", 0.1905, 0.8884, 0.8669], ["Ga", 0.562, 0.9505, 0.7309], ["O", 0.9637, 0.1344, 0.5435], ["O", 0.0974, 0.2889, 0.7246], ["Ga", 0.9937, 0.1248, 0.6006], ["O", 0.6288, 0.3342, 0.7291], ["O", 0.8819, 0.8538, 0.9768], ["O", 0.2007, 0.8799, 0.7103], ["O", 0.0671, 0.5617, 0.7174], ["Ga", 0.1914, 0.4271, 0.8307], ["O", 0.0883, 0.8819, 0.8185], ["Ga", 0.4768, 0.5325, 0.568], ["Ga", 0.5112, 0.0119, 0.9524], ["O", 0.7409, 0.6067, 0.664], ["Ga", 0.9982, 0.3393, 0.8885], ["Ga", 0.1901, 0.898, 0.7708], ["O", 0.4914, 0.3913, 0.7943], ["O", 0.44, 0.152, 0.5051], ["O", 0.6837, 0.5323, 0.9538], ["Ga", 0.4894, 0.8513, 0.8682], ["Ga", 0.3748, 0.0313, 0.537], ["Ga", 0.3541, 0.8512, 0.6892], ["Ga", 0.3973, 0.249, 0.7978], ["O", 0.3713, 0.5836, 0.6084], ["O", 0.0398, 0.6718, 0.9538], ["O", 0.4535, 0.4157, 0.6703], ["Ga", 0.1543, 0.8981, 0.5722], ["O", 0.6516, 0.9668, 0.6182], ["Ga", 0.7347, 0.8277, 0.8494], ["Ga", 0.9489, 0.5614, 0.7608], ["O", 0.6153, 0.7359, 0.8771], ["O", 0.6244, 0.5992, 0.4684], ["O", 0.4745, 0.9302, 0.507], ["Ga", 0.8757, 0.3919, 0.5239], ["Ga", 0.4123, 0.177, 0.6898], ["O", 0.9883, 0.1232, 0.7891], ["Ga", 0.4186, 0.7779, 0.5182], ["Ga", 0.3136, 0.6825, 0.8125], ["Ga", 0.3645, 0.4284, 0.9173], ["O", 0.2999, 0.7905, 0.5592], ["O", 0.8699, 0.8029, 0.8823], ["O", 0.9229, 0.9742, 0.4798], ["O", 0.6016, 0.4734, 0.6002], ["Ga", 0.0357, 0.4435, 0.6181], ["O", 0.3167, 0.5318, 0.8341], ["O", 0.214, 0.009, 0.5332], ["O", 0.2966, 0.7547, 0.482], ["O", 0.9185, 0.6121, 0.8172], ["O", 0.6687, 0.0438, 0.6983], ["O", 0.852, 0.3929, 0.9861], ["O", 0.1171, 0.1332, 0.4647], ["O", 0.2268, 0.0489, 0.7781], ["Ga", 0.9809, 0.7605, 0.8375], ["O", 0.0576, 0.7998, 0.5347], ["O", 0.8836, 0.9584, 0.7196], ["O", 0.1194, 0.7117, 0.8688], ["O", 0.7746, 0.5013, 0.5454], ["O", 0.9912, 0.4476, 0.4864], ["O", 0.0457, 0.1816, 0.8665], ["O", 0.1778, 0.4313, 0.6452], ["O", 0.9927, 0.2869, 0.64], ["O", 0.3372, 0.8102, 0.8503], ["Ga", 0.7643, 0.1177, 0.9151], ["O", 0.2389, 0.2779, 0.8103], ["Ga", 0.6912, 0.6361, 0.5229], ["O", 0.3306, 0.2987, 0.8882], ["Ga", 0.7733, 0.4042, 0.9346], ["O", 0.814, 0.4643, 0.7493], ["Ga", 0.1504, 0.1329, 0.8203], ["O", 0.09, 0.9298, 0.9104], ["O", 0.4046, 0.252, 0.7394], ["Ga", 0.1537, 0.6996, 0.7083], ["O", 0.3884, 0.3916, 0.9748], ["Ga", 0.3943, 0.3145, 0.5163], ["Ga", 0.5005, 0.9988, 0.6321], ["O", 0.0104, 0.2654, 0.9404], ["O", 0.8813, 0.4756, 0.9005], ["O", 0.6625, 0.8185, 0.7437], ["O", 0.4358, 0.0125, 0.6895], ["O", 0.4755, 0.1615, 0.8385], ["O", 0.7146, 0.2659, 0.9195], ["O", 0.0911, 0.47, 0.7883], ["Ga", 0.6176, 0.0876, 0.8245], ["Ga", 0.3057, 0.2054, 0.6014], ["O", 0.4578, 0.9845, 0.8992], ["O", 0.4646, 0.1668, 0.948], ["O", 0.0658, 0.0779, 0.6846], ["O", 0.0378, 0.7665, 0.6731], ["Ga", 0.8389, 0.4935, 0.8454], ["Ga", 0.7572, 0.5524, 0.6063], ["Ga", 0.1236, 0.1505, 0.5235], ["Ga", 0.8268, 0.0817, 0.5132], ["Ga", 0.5478, 0.7004, 0.751], ["Ga", 0.7135, 0.4875, 0.7023], ["O", 0.2191, 0.7325, 0.7691], ["O", 0.526, 0.6778, 0.5415], ["O", 0.1507, 0.185, 0.5844], ["O", 0.9249, 0.5604, 0.6253], ["Ga", 0.3754, 0.1406, 0.8887], ["O", 0.8438, 0.8337, 0.8063], ["Ga", 0.6884, 0.1745, 0.736], ["O", 0.4036, 0.9249, 0.9847], ["Ga", 0.0916, 0.9198, 0.6607], ["Ga", 0.5666, 0.3487, 0.6356], ["O", 0.7305, 0.2272, 0.7929]]}, "definitions": "The barrier for holes is the channel's valence edge less the insulator's, and that for electrons is the insulator's conduction edge less the channel's. By our own rule, the glass's valence edge passes over one filled level for every 20 anions, which in oxides usually puts it 0.2 to 0.7 eV under the highest, and with nitrogen can put it further. Its conduction edge passes over up to as many empty levels that are spread over fewer than ten atoms.", "run_times": ["r²SCAN and HSE06 on the channel's crystal in our DFT code (8 atoms): 41 s on 16 vCPUs (AMD EPYC).", "melt, quench and vibrations of the glass with PET-MAD, 6 runs (125 atoms): 2,142 to 2,286 s each on 4 vCPUs (AMD EPYC).", "r²SCAN relaxation of the glass in our DFT code, 6 runs (125 atoms): 135 to 645 s each on 16 vCPUs (AMD EPYC, Intel Xeon).", "levels of the glass in our DFT code, once with HSE06 and twice with dielectric-dependent PBE0, 6 runs (125 atoms): 434 to 827 s each on 16 vCPUs (AMD EPYC).", "melt and quench of the insulator on the channel with PET-MAD, 10 runs (255 atoms): 615 to 2,002 s each on 16 vCPUs (AMD EPYC, Intel Xeon).", "r²SCAN relaxation of the stack in our DFT code, 10 runs (255 atoms): 209 to 672 s each on 16 vCPUs (AMD EPYC, Intel Xeon)."]}